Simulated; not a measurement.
{"series": "on amorphous SiO₂ with 4.1 OH per nm²: SiHL₃ binds at O–H and loses L as HL", "what_changes": "the ligand L", "about": "These values are gathered from the members' own records, and the series may have further members that aren't given here. A pair of members is compared in the methods that have both. The methods disagree on it if two put it in opposite orders, each by more than any stated margin, and it's otherwise too close to tell if one is within that margin. Signs are counted likewise. A percentage is null where the mean size is within the margin. Agreement between methods doesn't show that they're right.", "quantities": [{"quantity": "the adsorption energy, in eV", "methods_and_checks": [{"for": ["Cl"], "about": "Plane-wave PAW DFT on slabs in the DFT code, with no zero-point terms. A learned potential proposed the structures, r²SCAN+rVV10 converged them, and any other method is a single point on those. This sort of step missed our check against measurements. Against 4 measured apparent activation energies, of silanes with silica's OH and of water with Al–CH₃, with zero-point terms added, r²SCAN+rVV10 was off by 0.27 eV on average (31% of their mean size), and too low in 2. On the same structures the error was 0.26 eV (30%) in HSE06-D3(BJ), 0.28 eV (33%) in rev-vdW-DF2, 0.48 eV (56%) in RPBE. Of 5 differences over 0.3 eV between those cases, r²SCAN+rVV10 had the right sign in 3, and was off by 0.45 eV (55%) on average. One reference was measured in supercritical CO₂, and one is our slope through two measured rates. No barrier of a metal precursor, or on a nitride, was checked. As a rough test of energies, one molecule's ligand exchanges in r²SCAN+rVV10 released this share of a whole cycle's measured heat, which includes the film's condensation: 72% for Al₂O₃. RPBE has no dispersion term, so can put a state that dispersion binds, as it does a large adsorbed molecule, far too high. The methods' agreement is therefore also counted without it. A value “on a cluster” is a hybrid's on the slab, corrected to the named method on a cluster that is cut from it, and so isn't independent of that hybrid's."}, {"for": ["NMe₂"], "about": "Plane-wave PAW DFT on slabs in the DFT code, with no zero-point terms. A learned potential proposed the structures, r²SCAN+rVV10 converged them, and any other method is a single point on those. This sort of step missed our check against measurements. Against 4 measured apparent activation energies, of silanes with silica's OH and of water with Al–CH₃, with zero-point terms added, r²SCAN+rVV10 was off by 0.27 eV on average (31% of their mean size), and too low in 2. On the same structures the error was 0.26 eV (30%) in HSE06-D3(BJ), 0.28 eV (33%) in rev-vdW-DF2, 0.48 eV (56%) in RPBE. Of 5 differences over 0.3 eV between those cases, r²SCAN+rVV10 had the right sign in 3, and was off by 0.45 eV (55%) on average. One reference was measured in supercritical CO₂, and one is our slope through two measured rates. No barrier of a metal precursor, or on a nitride, was checked. As a rough test of energies, one molecule's ligand exchanges in r²SCAN+rVV10 released this share of a whole cycle's measured heat, which includes the film's condensation: 72% for Al₂O₃. RPBE has no dispersion term, so can put a state that dispersion binds, as it does a large adsorbed molecule, far too high. The methods' agreement is therefore also counted without it."}], "members": [{"member": "Cl", "note": "It lies at whichever site of one amorphous patch its own search chose, so a difference from another member can be that of their sites.", "r²SCAN+rVV10": -0.63, "CCSD(T) on a cluster": -0.68, "HSE06-D3(BJ)": -0.78, "rev-vdW-DF2": -0.58, "RPBE": 0.32, "ωB97M-V": -0.68}, {"member": "NMe₂", "note": "Its own record lists a doubt. Its path starts with one bond already parted, for which no saddle was located. It lies at whichever site of one amorphous patch its own search chose, so a difference from another member can be that of their sites.", "r²SCAN+rVV10": -1.26, "HSE06-D3(BJ)": -1.34, "rev-vdW-DF2": -1.2, "RPBE": 0.16, "ωB97M-V": -1.24}], "agreement": {"margin": 0.03, "all methods but CCSD(T) on a cluster and RPBE": {"on_each_member's_sign": {"agree": 2, "disagree": 0}, "on_each_pair's_order": {"agree": 1, "disagree": 0}}, "all methods": {"on_each_member's_sign": {"agree": 0, "disagree": 2}, "on_each_pair's_order": {"agree": 1, "disagree": 0}}, "HSE06-D3(BJ) against r²SCAN+rVV10": {"on_each_member's_sign": {"agree": 2, "disagree": 0}, "on_each_pair's_order": {"agree": 1, "disagree": 0}, "mean_difference": -0.115, "mean_absolute_difference_as_percent_of_the_mean_size": 12.2, "mean_absolute_difference_in_changes_between_members_as_percent_of_their_mean_size": 11.1}, "rev-vdW-DF2 against r²SCAN+rVV10": {"on_each_member's_sign": {"agree": 2, "disagree": 0}, "on_each_pair's_order": {"agree": 1, "disagree": 0}, "mean_difference": 0.055, "mean_absolute_difference_as_percent_of_the_mean_size": 5.8, "mean_absolute_difference_in_changes_between_members_as_percent_of_their_mean_size": 1.6}, "ωB97M-V against r²SCAN+rVV10": {"on_each_member's_sign": {"agree": 2, "disagree": 0}, "on_each_pair's_order": {"agree": 1, "disagree": 0}, "mean_difference": -0.015, "mean_absolute_difference_as_percent_of_the_mean_size": 3.7, "mean_absolute_difference_in_changes_between_members_as_percent_of_their_mean_size": 11.1}, "RPBE against r²SCAN+rVV10": {"on_each_member's_sign": {"agree": 0, "disagree": 2}, "on_each_pair's_order": {"agree": 1, "disagree": 0}, "mean_difference": 1.19, "mean_absolute_difference_as_percent_of_the_mean_size": 125.4, "mean_absolute_difference_in_changes_between_members_as_percent_of_their_mean_size": 74.6}}}, {"quantity": "the reaction energy, in eV", "methods_and_checks": [{"for": ["Cl"], "about": "Plane-wave PAW DFT on slabs in the DFT code, with no zero-point terms. A learned potential proposed the structures, r²SCAN+rVV10 converged them, and any other method is a single point on those. This sort of step missed our check against measurements. Against 4 measured apparent activation energies, of silanes with silica's OH and of water with Al–CH₃, with zero-point terms added, r²SCAN+rVV10 was off by 0.27 eV on average (31% of their mean size), and too low in 2. On the same structures the error was 0.26 eV (30%) in HSE06-D3(BJ), 0.28 eV (33%) in rev-vdW-DF2, 0.48 eV (56%) in RPBE. Of 5 differences over 0.3 eV between those cases, r²SCAN+rVV10 had the right sign in 3, and was off by 0.45 eV (55%) on average. One reference was measured in supercritical CO₂, and one is our slope through two measured rates. No barrier of a metal precursor, or on a nitride, was checked. As a rough test of energies, one molecule's ligand exchanges in r²SCAN+rVV10 released this share of a whole cycle's measured heat, which includes the film's condensation: 72% for Al₂O₃. RPBE has no dispersion term, so can put a state that dispersion binds, as it does a large adsorbed molecule, far too high. The methods' agreement is therefore also counted without it. A value “on a cluster” is a hybrid's on the slab, corrected to the named method on a cluster that is cut from it, and so isn't independent of that hybrid's."}, {"for": ["NMe₂"], "about": "Plane-wave PAW DFT on slabs in the DFT code, with no zero-point terms. A learned potential proposed the structures, r²SCAN+rVV10 converged them, and any other method is a single point on those. This sort of step missed our check against measurements. Against 4 measured apparent activation energies, of silanes with silica's OH and of water with Al–CH₃, with zero-point terms added, r²SCAN+rVV10 was off by 0.27 eV on average (31% of their mean size), and too low in 2. On the same structures the error was 0.26 eV (30%) in HSE06-D3(BJ), 0.28 eV (33%) in rev-vdW-DF2, 0.48 eV (56%) in RPBE. Of 5 differences over 0.3 eV between those cases, r²SCAN+rVV10 had the right sign in 3, and was off by 0.45 eV (55%) on average. One reference was measured in supercritical CO₂, and one is our slope through two measured rates. No barrier of a metal precursor, or on a nitride, was checked. As a rough test of energies, one molecule's ligand exchanges in r²SCAN+rVV10 released this share of a whole cycle's measured heat, which includes the film's condensation: 72% for Al₂O₃. RPBE has no dispersion term, so can put a state that dispersion binds, as it does a large adsorbed molecule, far too high. The methods' agreement is therefore also counted without it."}], "members": [{"member": "Cl", "note": "It lies at whichever site of one amorphous patch its own search chose, so a difference from another member can be that of their sites.", "r²SCAN+rVV10": -0.56, "HSE06-D3(BJ)": -0.62, "rev-vdW-DF2": -0.51, "RPBE": -0.04, "ωB97M-V": -0.6}, {"member": "NMe₂", "note": "Its own record lists a doubt. It lies at whichever site of one amorphous patch its own search chose, so a difference from another member can be that of their sites.", "r²SCAN+rVV10": -1.4, "HSE06-D3(BJ)": -1.47, "rev-vdW-DF2": -1.33, "RPBE": -0.75, "ωB97M-V": -1.36}], "agreement": {"margin": 0.03, "all methods but RPBE": {"on_each_member's_sign": {"agree": 2, "disagree": 0}, "on_each_pair's_order": {"agree": 1, "disagree": 0}}, "all methods": {"on_each_member's_sign": {"agree": 2, "disagree": 0}, "on_each_pair's_order": {"agree": 1, "disagree": 0}}, "HSE06-D3(BJ) against r²SCAN+rVV10": {"on_each_member's_sign": {"agree": 2, "disagree": 0}, "on_each_pair's_order": {"agree": 1, "disagree": 0}, "mean_difference": -0.065, "mean_absolute_difference_as_percent_of_the_mean_size": 6.6, "mean_absolute_difference_in_changes_between_members_as_percent_of_their_mean_size": 1.2}, "rev-vdW-DF2 against r²SCAN+rVV10": {"on_each_member's_sign": {"agree": 2, "disagree": 0}, "on_each_pair's_order": {"agree": 1, "disagree": 0}, "mean_difference": 0.06, "mean_absolute_difference_as_percent_of_the_mean_size": 6.1, "mean_absolute_difference_in_changes_between_members_as_percent_of_their_mean_size": 2.4}, "ωB97M-V against r²SCAN+rVV10": {"on_each_member's_sign": {"agree": 2, "disagree": 0}, "on_each_pair's_order": {"agree": 1, "disagree": 0}, "mean_difference": 0.0, "mean_absolute_difference_as_percent_of_the_mean_size": 4.1, "mean_absolute_difference_in_changes_between_members_as_percent_of_their_mean_size": 9.5}, "RPBE against r²SCAN+rVV10": {"on_each_member's_sign": {"agree": 2, "disagree": 0}, "on_each_pair's_order": {"agree": 1, "disagree": 0}, "mean_difference": 0.585, "mean_absolute_difference_as_percent_of_the_mean_size": 59.7, "mean_absolute_difference_in_changes_between_members_as_percent_of_their_mean_size": 15.5}}}]}